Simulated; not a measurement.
{"material": "amorphous Hf₃₈Al₂₉Y₂₆Zr₇ oxide", "family": "amorphous high-κ oxides", "design": {"base": "Hf", "second": "Y", "second_percent": 26, "third": "Zr", "third_percent": 7, "fourth": "Al", "fourth_percent": 29, "nitrogen": 0}, "nominal_atomic_percent": {"Al": 10.64, "Hf": 13.94, "O": 63.3, "Y": 9.54, "Zr": 2.57}, "method": "One cell of this glass, which learned potentials quenched from the melt and DFT then relaxed. One cell's values scatter about the glass's. Springs kept the hot anions from pairing. So fast a quench leaves more disorder than a real glass has, and the composition may really crystallise or unmix. VASP then calculated the cells in r²SCAN+rVV10 at one k-point, without spin. A cell counts as relaxed if no force is over 0.15 eV/Å. A learned potential proposes how the ions follow a strain or a field, and directions in which it slides are pinned. That can leave one cell's modulus a fifth too high. The moduli are Voigt's averages, an upper bound. Neighbours are counted within 1.32 times the cation's usual distance to its three nearest anions, and their means are over the cations. The mean bond length averages each kind of bond's median. The formation energy is from the elements' crystals and molecules, whose runs had their own cutoff and k-meshes, with no correction. The electrons' responses are plain r²SCAN's. The spectrum is of independent electrons on a finer mesh, with the empty bands raised by HSE06's shift. Tauc's line is fitted where α is 30,000 to 200,000 per cm, and no gap is given where it ends well below the cells' lowest transitions. The index is at 633 nm, from ε∞ in a finite field, with that spectrum's dispersion.", "check_against_measurements": {"summary": "Against measurements on dense films and bulk glasses of oxides and oxynitrides, this method's mean error, and its root-mean-square error in a change, were: density 1% low and 5% (45 cases); Young's modulus 18% low and 21% (29 cases); index 1% high and 3% (34 cases); dielectric constant κ 3% low and 37% (76 cases); Tauc gap 13% low and 23% (31 cases, and 1 with no value). Over amorphous materials of all sorts, they were 1% high and 2% for 50 bond lengths, and 1% high and 13% for 53 coordination numbers. No formation energy or thermal conductivity was compared.", "properties": {"density": {"bar": "met", "least_change_taken_as_resolved": "12%"}, "Young's modulus": {"bar": "missed, with an error in a change of 21% (23% among films), against a bar of 11% and 64% for predicting no change", "least_change_taken_as_resolved": "26%"}, "refractive index": {"bar": "missed, with an error in a change of 4.1% among films, against a bar of 3.5% and 19% for predicting no change", "least_change_taken_as_resolved": "7%"}, "dielectric constant κ": {"bar": "missed, with an error in a change of 37% (45% among films), against a bar of 15% and 90% for predicting no change", "least_change_taken_as_resolved": "57%"}, "Tauc gap": {"bar": "missed, with an error in a change of 23%, against a bar of 9% and 39% for predicting no change", "least_change_taken_as_resolved": "26%"}, "mean bond length": {"bar": "missed, with an error in a change of 2.7% among films, against a bar of 2% and 22% for predicting no change", "least_change_taken_as_resolved": "4%"}, "mean coordination number": {"bar": "missed, with an error in a change of 13% (15% among films), against a bar of 10% and 69% for predicting no change", "least_change_taken_as_resolved": "17%"}}}, "atoms_in_the_cell": {"Al": 10, "Hf": 14, "O": 62, "Y": 10, "Zr": 2}, "density_g_per_cm3": 6.622, "youngs_modulus_gpa": 133.198, "mean_coordination": 5.917, "mean_bond_length_angstrom": 2.108, "formation_energy_ev_per_atom": -3.666, "static_dielectric_constant": 17.069, "refractive_index": 1.973, "tauc_gap_ev": 5.685, "bulk_modulus_gpa": 128.521, "shear_modulus_gpa": 50.178, "electronic_dielectric_constant": 3.793, "hse06_gap_between_levels_at_gamma_ev": 5.582, "failures": [], "structure_from_the_learned_potential": {"cubic_cell_side_angstrom": 10.682, "positions_angstrom": {"Al": [[7.064, 0.568, 1.192], [1.787, 5.252, 4.984], [3.206, 5.968, 2.738], [1.392, 2.925, 6.72], [7.771, 2.29, 5.199], [7.019, 7.61, 8.788], [7.918, 10.639, 3.681], [7.18, 9.015, 6.268], [4.177, 3.236, 6.106], [9.37, 5.669, 9.328]], "Hf": [[10.562, 0.289, 1.673], [2.86, 8.752, 1.74], [0.211, 5.531, 1.284], [10.349, 2.743, 9.276], [9.176, 5.181, 6.316], [5.459, 3.035, 3.109], [2.473, 3.132, 1.703], [10.378, 0.352, 6.187], [5.577, 5.872, 6.045], [4.411, 0.534, 7.212], [3.574, 7.372, 8.995], [4.665, 0.865, 10.435], [5.839, 8.357, 3.112], [3.211, 3.736, 9.009]], "O": [[3.35, 6.161, 4.479], [4.026, 4.519, 2.077], [6.846, 7.458, 7.021], [8.781, 9.703, 6.58], [3.026, 2.221, 7.527], [2.563, 8.279, 10.485], [3.941, 9.114, 3.626], [9.64, 6.929, 2.246], [3.731, 2.058, 2.927], [1.901, 8.068, 7.867], [9.769, 4.302, 10.524], [1.167, 1.637, 5.287], [3.725, 5.563, 9.708], [2.636, 4.022, 5.9], [6.812, 10.007, 2.325], [7.495, 1.987, 6.866], [1.403, 9.805, 2.741], [8.479, 3.858, 4.785], [6.996, 7.286, 1.793], [6.478, 4.105, 10.096], [6.681, 4.437, 2.211], [0.99, 1.877, 2.426], [6.46, 10.592, 10.401], [9.757, 6.567, 7.778], [5.289, 4.081, 4.902], [10.381, 6.708, 10.411], [1.309, 3.833, 8.432], [9.106, 1.143, 4.711], [9.4, 9.814, 2.987], [9.161, 6.717, 5.024], [9.043, 4.213, 8.195], [0.12, 10.015, 7.96], [5.556, 1.732, 8.673], [5.986, 1.95, 1.264], [1.541, 4.529, 3.266], [1.088, 6.873, 5.471], [4.485, 1.63, 5.479], [1.706, 6.97, 2.287], [10.614, 1.949, 7.427], [6.073, 10.068, 7.169], [9.546, 4.308, 2.33], [8.377, 2.1, 9.529], [7.0, 9.357, 4.588], [4.839, 4.126, 7.555], [0.262, 4.261, 5.746], [8.679, 1.215, 1.543], [4.194, 6.96, 7.041], [7.158, 4.93, 6.805], [3.441, 2.534, 10.602], [4.327, 7.217, 1.939], [1.672, 4.437, 0.472], [0.501, 1.33, 10.442], [3.175, 10.14, 6.127], [3.568, 10.481, 1.045], [0.618, 9.388, 5.437], [8.118, 8.899, 9.21], [10.591, 9.508, 0.385], [5.449, 7.62, 9.606], [6.166, 6.8, 4.377], [3.619, 10.537, 8.996], [6.84, 1.646, 3.846], [7.795, 6.381, 9.835]], "Y": [[7.622, 0.242, 8.525], [2.82, 0.519, 4.194], [2.958, 8.072, 5.647], [5.692, 5.865, 0.512], [8.834, 8.122, 0.496], [1.501, 10.068, 9.561], [10.489, 3.065, 3.906], [8.045, 5.822, 3.292], [8.015, 3.307, 0.844], [0.032, 8.102, 3.684]], "Zr": [[6.892, 3.43, 8.273], [0.064, 8.153, 7.078]]}}, "structure_relaxed_by_dft": {"cubic_cell_side_angstrom": 10.661, "positions_angstrom": {"Al": [[7.058, 0.576, 1.2], [1.769, 5.243, 4.984], [3.193, 5.941, 2.746], [1.391, 2.928, 6.712], [7.752, 2.286, 5.191], [6.99, 7.593, 8.777], [7.894, 10.617, 3.683], [7.201, 8.949, 6.246], [4.162, 3.225, 6.11], [9.341, 5.663, 9.311]], "Hf": [[10.541, 0.29, 1.661], [2.857, 8.729, 1.743], [0.218, 5.531, 1.274], [10.335, 2.748, 9.256], [9.141, 5.165, 6.311], [5.445, 3.038, 3.1], [2.472, 3.11, 1.693], [10.396, 0.366, 6.155], [5.532, 5.863, 6.036], [4.444, 0.522, 7.204], [3.552, 7.388, 8.972], [4.677, 0.85, 10.414], [5.821, 8.341, 3.108], [3.189, 3.746, 9.015]], "O": [[3.339, 6.148, 4.487], [4.02, 4.504, 2.071], [6.816, 7.413, 7.016], [8.838, 9.571, 6.495], [3.025, 2.218, 7.527], [2.547, 8.277, 10.475], [3.919, 9.089, 3.632], [9.618, 6.912, 2.238], [3.721, 2.052, 2.922], [1.845, 8.084, 7.874], [9.755, 4.302, 10.5], [1.185, 1.641, 5.279], [3.718, 5.574, 9.686], [2.63, 4.013, 5.888], [6.79, 9.993, 2.325], [7.511, 1.971, 6.86], [1.39, 9.784, 2.707], [8.462, 3.849, 4.772], [6.981, 7.276, 1.796], [6.443, 4.092, 10.069], [6.667, 4.436, 2.207], [0.985, 1.87, 2.42], [6.487, 10.564, 10.382], [9.727, 6.546, 7.767], [5.271, 4.068, 4.892], [10.356, 6.703, 10.386], [1.298, 3.851, 8.404], [9.087, 1.132, 4.712], [9.373, 9.798, 2.981], [9.119, 6.729, 5.038], [9.017, 4.207, 8.179], [0.077, 10.037, 7.934], [5.564, 1.711, 8.652], [5.972, 1.951, 1.26], [1.552, 4.52, 3.253], [1.052, 6.85, 5.461], [4.504, 1.628, 5.482], [1.699, 6.944, 2.282], [10.592, 1.965, 7.402], [6.116, 10.032, 7.151], [9.536, 4.303, 2.32], [8.376, 2.102, 9.52], [6.971, 9.334, 4.582], [4.821, 4.126, 7.548], [0.257, 4.255, 5.734], [8.669, 1.227, 1.554], [4.161, 6.97, 7.034], [7.128, 4.901, 6.764], [3.449, 2.517, 10.582], [4.313, 7.192, 1.946], [1.68, 4.419, 0.445], [0.522, 1.339, 10.422], [3.198, 10.119, 6.128], [3.606, 10.45, 1.067], [0.685, 9.386, 5.414], [8.13, 8.86, 9.153], [10.538, 9.498, 0.358], [5.426, 7.638, 9.595], [6.141, 6.789, 4.376], [3.634, 10.486, 8.979], [6.829, 1.642, 3.834], [7.76, 6.362, 9.823]], "Y": [[7.655, 0.236, 8.515], [2.839, 0.502, 4.191], [2.905, 8.071, 5.642], [5.659, 5.853, 0.508], [8.794, 8.111, 0.501], [1.486, 10.036, 9.515], [10.465, 3.059, 3.889], [8.021, 5.815, 3.294], [7.996, 3.309, 0.836], [0.021, 8.093, 3.674]], "Zr": [[6.868, 3.42, 8.246], [10.654, 8.151, 7.043]]}}, "run_times": ["melt and quench on the learned potential PET-MAD-S 1.6 (with VASP's single points, to correct its pressure), 6 runs (98 to 101 atoms): 3,871 to 8,165 s each on 4 vCPUs (AMD EPYC, Intel Xeon).", "r²SCAN+rVV10 relaxation in VASP, 6 runs (98 to 101 atoms): 245 to 1,233 s each on 16 vCPUs (AMD EPYC, Intel Xeon).", "r²SCAN response to a field in VASP, 4 runs (98 to 101 atoms): 1,308 to 1,994 s each on 16 vCPUs (AMD EPYC, Intel Xeon).", "r²SCAN+rVV10 force constants in VASP, 4 runs (98 to 101 atoms): 486 to 1,108 s each on 16 vCPUs (AMD EPYC, Intel Xeon).", "r²SCAN+rVV10 elastic constants in VASP, 6 runs (98 to 101 atoms): 855 to 1,804 s each on 16 vCPUs (AMD EPYC, Intel Xeon).", "HSE06 levels in VASP, 4 runs (98 to 101 atoms): 182 to 330 s each on 16 vCPUs (AMD EPYC, Intel Xeon).", "r²SCAN optical spectrum in VASP, 4 runs (98 to 101 atoms): 475 to 1,458 s each on 16 vCPUs (AMD EPYC, Intel Xeon)."]}